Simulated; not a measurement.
{"formula": "Zr2GeC", "space_group": "P6_3/mmc", "property": "Bader charges", "method": {"name": "r²SCAN, with Bader's analysis of the density", "program": "our DFT code", "known_error": "In our tests on over 100 crystals, our DFT code's and VASP's mean charges of an element differed by 0.01 e in the median, and by about 0.3 e at most, in perchlorates, where our DFT code's match a calculation with all the electrons."}, "notes": ["A Bader charge is not an oxidation state: in a salt it's usually smaller, and in an alloy it also counts how the atoms share the space.", "Our own script averages the atoms' charges, and gives any maximum of the density on a bond between two like atoms of a non-metal or metalloid to those atoms.", "Electrons between the atoms, as in an electride, count as an atom's unless the density has a maximum there."], "values": {"mean_charges_e": {"Zr": 1.68, "Ge": -1.17, "C": -2.18}, "mean_basin_volumes_Å3": {"Zr": 13.5, "Ge": 24.5, "C": 14.7}}, "structure": {"cell": {"a": 3.343, "c": 13.69}, "sites": [["Zr", "4f", "1/3", "2/3", 0.593], ["Ge", "2c", "1/3", "2/3", 0.25], ["C", "2a", 0, 0, 0]], "relaxed_in": "r²SCAN", "starting_structure": "a calculated one from the Open Quantum Materials Database"}, "ground_state": {"method": "r²SCAN", "program": "our DFT code", "energy_above_hull_meV_per_atom": 43, "magnetic_order": "none"}, "run_times": {"this_property": ["Our DFT code, r²SCAN single point with Bader charges (8 atoms, 900 k-points): 19 s on 4 vCPUs (AMD EPYC)."]}}